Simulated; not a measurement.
{"formula": "Zr6PdPt", "space_group": "I4/mmm", "property": "orbital make-up of the electronic states", "method": {"name": "r²SCAN, with Löwdin's projections of the states", "program": "our DFT code", "known_error": "In our tests on 61 crystals, our DFT code and VASP agreed within 0.05 eV on a centre and 1 point on a share nine times in ten, but another choice of orbitals often changes a share by 10 to 60% of itself, and typically moves a centre by 0.1 eV, or by 0.3 for an early metal's d and 0.7 for a metal's p."}, "notes": ["Our DFT code projects the states on free atoms' orbitals, made orthogonal by Löwdin's method, and our own script averages over energy, so counts and shares are approximate.", "A shell's centre is the mean energy of the middle 80% of its filled states, over all its element's atoms, and its marks are the means around their 10% and 90% points. Its count includes its share of the bonds, so a formally empty shell has one too.", "Energies are from the Fermi level, and states are counted down to −12 eV, or −17 for Zr 4d. A shell may have gaps between its marks, so its centre is a mean and needn't be a level. Weight in a distant band can pull a mark far out, and the centre too.", "Densities of states are of both spins, and are converged to about 5%, except beside narrow peaks and in dips. Those at the Fermi level are averaged over about 0.1 eV, so beside a steep edge they take in its tail.", "The rest of the states lies in shells that aren't named, such as most elements' outer s, or in no orbital, as between the atoms. Most metals' empty p shells aren't projected on, so their neighbours' counts and shares take in part of that weight.", "These states are calculated without spin–orbit coupling, which would split Pt 5d."], "values": {"filled_shells": {"Zr 4d": {"electrons_per_atom": 3.1, "centre_eV": -1.63, "lower_mark_eV": -4.2, "upper_mark_eV": -0.4}, "Pd 4d": {"electrons_per_atom": 9.2, "centre_eV": -3.79, "lower_mark_eV": -4.7, "upper_mark_eV": -2.2}, "Pt 5d": {"electrons_per_atom": 8.9, "centre_eV": -4.16, "lower_mark_eV": -4.8, "upper_mark_eV": -2.4}}, "states_at_the_fermi_level_per_eV_per_atom": 0.72, "mean_states_per_eV_per_atom_in_ranges_from_the_fermi_level": {"−1.5 to 0 eV": 1.06, "−0.3 to 0 eV": 0.72, "0 to 0.3 eV": 0.89, "0 to 1.5 eV": 1.08}, "shares_at_the_fermi_level_percent": {"Zr 4d": 77, "Pt 5d": 3, "Pd 4d": 2, "the rest": 18}, "states_at_the_fermi_level_per_eV_per_atom_of_its_element": {"Zr 4d": 0.75, "Pd 4d": 0.12, "Pt 5d": 0.17}}, "structure": {"cell": {"a": 4.712, "c": 14.899}, "sites": [["Zr", "4e", 0, 0, 0.2502], ["Zr", "8g", 0, 0.5, 0.1122], ["Pd", "2a", 0, 0, 0], ["Pt", "2b", 0, 0, 0.5]], "relaxed_in": "r²SCAN", "starting_structure": "a calculated one from the Alexandria database"}, "ground_state": {"method": "r²SCAN", "program": "our DFT code", "energy_above_hull_meV_per_atom": 35, "magnetic_order": "none"}, "notes_on_the_results": {"notes": ["Within 1.5 eV of the Fermi level the density of states, per eV and atom and averaged over about 0.1 eV, is highest (1.52) at +1.15 eV. Within 1.5 eV of the Fermi level it is lowest (0.66) at −0.05 eV."]}, "run_times": {"this_property": ["Our DFT code, r²SCAN single point with density of states (8 atoms, 8×8×8 k-mesh, 15×15×15 k-mesh for the density of states): 20 s on 16 vCPUs (AMD EPYC)."]}}